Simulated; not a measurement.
{"step": "MoO2Br2* → MoO2Br* + Br*", "covered_by": "H*, 12 in the cell, or 10.8 a nm²", "face": "Mo(321)", "about": "Part of a network of reactions for the thermal atomic layer deposition of Mo on itself. The slab was cut from the crystal at rev-vdW-DF2's lattice (a = 3.149 Å), and is 8.2 Å thick, with its lowest 45% of atoms held. It has narrow (110) terraces, between close-packed steps. In rev-vdW-DF2's tests of this slab with Cl, CO and an adatom, a finer k-mesh than the energies' moved an energy of adsorption by up to 0.02 eV (0.9%), a wider cell (where the site was the same) by 0.010 eV (0.5%), and more held layers by 0.007 eV (0.4%), where the percentages are of those energies' mean size.", "method": "Plane-wave PAW DFT in our DFT code. rev-vdW-DF2 made the structures and vibrations, from starts that learned potentials proposed, and r²SCAN+rVV10, optB88-vdW and RPBE are single points on those structures. optB88-vdW is close kin to rev-vdW-DF2, so their agreement shows little. RPBE has no dispersion, so it binds large fragments too weakly, to the slab and to each other. A star marks what is adsorbed. Energies are electronic, with no zero-point energy unless they say so. PET-MAD ran with D3 dispersion. The slab is Mo66, with its lowest 30 atoms held, in a cell of 1.11 nm² by 25 Å, with a dipole correction. Its k-mesh is 2×2 shifted for structures and 3×3 for energies, which are extrapolated from a Gaussian smearing of 0.2 eV. Each energy had a search for lower electronic states. rev-vdW-DF2's also tested for a magnet, and the other methods have spin only where it found one. In a bond or a structure the slab's atoms are marked (s) and the layer's (l), and z is from the slab's highest atom under the layer alone. Atoms count as bonded within 1.22 times the sum of their covalent radii plus 0.1 Å, and hollows of different stacking aren't told apart. Wavenumbers are with the slab held still, so by the reduced mass the stretch of a bond to one of its atoms is too low, by up to about half where that atom is much the lighter. The layer is held still too, so the stretch of a heavy atom's bond to one of its light atoms can be several times too low. The layer's copies are spectators, and whatever the equation names is added to them. Every structure has that same count, which stay whole on the slab but are arranged anew, and its energy is taken against the layer alone, as its own search arranged it, which needn't be the lowest way. What is added can squeeze the spectators into the rest of a small cell, which can cost more than on a wide face at this coverage. Only a metal atom that is added, bare or in a complex, may bond to spectators, and not if one of its ligands is their like. Any other bond to one counts as another species, and so as another step. Whether such a layer would form, or last at a process's temperature, isn't tested here. Each reactant and product is at its lowest found, in a cell of its own with the whole layer. But MoO2Br2* was sought by landing the free molecule, so a lower form may lie behind a barrier. A path may pass through such a form, and the values still count from the given one.", "the_layer_alone_in_rev-vdW-DF2": {"copies_by_their_bonds": {"H to 3 Mo": 6, "H to 2 Mo": 6}}, "search": "The learned potential PET-MAD began 18 scans and 40 guesses with the bonds half made, tried tops in 64 further arrangements of the spectators, and refined the lowest. DFT tried 3 of its lowest paths, and a lower one may exist. Moves between sites, of the spectators too, are taken to be faster than the step.", "known_errors": ["Against 15 barriers of small molecules on Ru, Rh, Ir and NiAl, derived from measurements (three are those of functionals that match molecular beams, one of them RPBE), the mean absolute error was 0.41 eV (46% of the mean size) in rev-vdW-DF2, 0.50 (55%) in r²SCAN+rVV10, 0.35 (39%) in optB88-vdW and 0.16 (18%) in RPBE. On average rev-vdW-DF2 put the 7 from the gas 0.56 eV (77%) too low, the 5 splittings on the surface 0.29 eV (31%) too low and the 3 recombinations 0.28 eV (22%) too high. In rev-vdW-DF2, 29 differences between them of over 0.2 eV (0.87 on average) were 58% off, and 86% had the right sign. So rev-vdW-DF2 missed our pass mark (0.2 eV and 25%, with differences under 50% off and 85% right in sign). RPBE met it. Trends between faces are barely tested. No measured case had a halogen, a precursor or a large ligand, or was on Mo or a silicide.", "In all 26 whole reactions that were checked against tabulated enthalpies (of metal halides, carbonyls and RuO₄), all four methods put the way from the gaseous precursor to the film too far uphill, by a mean 1.6 to 1.9 eV a molecule (47% to 57% of the mean size). Their spread doesn't show this error, and how it's shared among the steps is unknown.", "That check is of clean faces. Among spectators only two values were checked, water's binding among O on Ru and CO's barrier to burning among O on Rh (with 0.44 of a layer, against the measured 0.5), and the mean absolute error was 0.18 eV (20% of the mean size) in rev-vdW-DF2, 0.33 (37%) in r²SCAN+rVV10, 0.18 (21%) in optB88-vdW and 0.27 (30%) in RPBE. These are too few for a pass.", "A lower arrangement may exist. A fragment that is no step's reactant has seldom had such a start.", "Of 161 random states and tops on covered faces, a search twice as long from another seed found one lower by over 0.1 eV for 29 (18%), by 1.12 eV at most, and only a higher one for 25. It found one for 1 of the 2 that had none.", "In 14 random cases with no spin in the narrower cells, VASP's r²SCAN+rVV10 gave the saddles' heights over their two ends within 0.008 eV of this program's on average (1.0% of their mean size), and 0.04 eV at worst."], "outcome": "The top is a saddle that was converged on DFT's forces, with a negative curvature along its mode. DFT relaxations from its two sides gave the structures before and after it. Those could stop at 0.05 eV/Å, so either may be a shelf and no true minimum.", "top_above_the_reactants_eV": {"covered": {"rev-vdW-DF2": 0.15, "r²SCAN+rVV10": 0.19, "optB88-vdW": 0.16, "RPBE": 0.17, "range": "0.04 eV, 24% of their mean size (0.04 eV without RPBE)"}}, "top_above_the_free_molecule_eV": {"covered": {"rev-vdW-DF2": -4.87, "r²SCAN+rVV10": -5.43, "optB88-vdW": -4.66, "RPBE": -2.49, "range": "2.94 eV, 67% of their mean size (0.77 eV without RPBE)", "signs": "agree"}}, "entrance": "PET-MAD pressed the molecule through the layer onto the slab and lifted it off in several ways, and DFT relaxed only the highest point of the lowest one or two, with the height of its centre held and springs that keep its bonds from stretching far, which can raise it. A point whose layer then moved by over 0.8 Å is passed over, so the easiest way in may be lower. It lay 3.9 Å from the slab, and at -0.36 eV against the free molecule in rev-vdW-DF2. So no clear barrier over the gas was seen, but the potential may hide one further in.", "rates": {"about": "By transition-state theory, at kT/h over the highest in free energy of the top and the two sides, with no tunnelling, diffusion or count of equivalent paths. Where two fragments meet, a constant is per site, and is to be multiplied by both coverages. The adsorbate's atoms vibrate harmonically on a rigid slab, with imaginary modes and those under 50 cm⁻¹ raised to that, which understates the entropy of what is loosely bound. They leave out the layer's own vibrations and the entropy of its arrangements. The products apart have no energy here, so no rise to them is counted.", "°C": [200, 300, 400], "forward": {"rev-vdW-DF2_zero_point_change_to_the_top_eV": 0.0, "rev-vdW-DF2_prefactor_over_the_top_at_300_°C_per_s": "1.3e+12", "log10_rate_constant_per_s": {"rev-vdW-DF2": [10.5, 10.8, 11.0], "r²SCAN+rVV10": [10.2, 10.5, 10.7], "optB88-vdW": [10.4, 10.7, 10.9], "RPBE": [10.3, 10.6, 10.9], "range": [0.3, 0.3, 0.3], "range_without_RPBE": [0.3, 0.3, 0.3]}}, "from_the_gas": {"about": "Of an ideal gas that is trapped at every collision, and then either leaves or takes this step, on 15 sites a nm². It assumes a free way to where the path begins, which may be a ready hole in the layer, so the real chance may be orders of magnitude lower.", "collisions_per_site_and_s_at_10_Pa": [4800.0, 4300.0, 4000.0], "log10_chance_per_collision_if_the_way_in_is_free": {"rev-vdW-DF2": [0.0, 0.0, 0.0], "r²SCAN+rVV10": [0.0, 0.0, 0.0], "optB88-vdW": [0.0, 0.0, 0.0], "RPBE": [0.0, 0.0, 0.0], "range": [0.0, 0.0, 0.0], "range_without_RPBE": [0.0, 0.0, 0.0]}}}, "in_rev-vdW-DF2": {"apart": {"MoO2Br2*": "Mo to 6 Mo; Br to 1 Mo; Br to 2 Mo; O to 2 Mo; O to 3 Mo"}, "along_the_path": {"before": {"eV_against_the_top_on_the_structures_mesh": -0.16, "parting_Mo1–Br3_Å": 3.14, "bonded": "Mo to 6 Mo; Br to 1 Mo; Br to 2 Mo; O to 2 Mo; O to 3 Mo"}, "top": {"eV_against_the_top_on_the_structures_mesh": 0.0, "parting_Mo1–Br3_Å": 4.19, "bonded": "Mo to 6 Mo; Br to 1 Mo; Br to 3 Mo; O to 2 Mo; O to 3 Mo"}, "after": {"eV_against_the_top_on_the_structures_mesh": -0.04, "parting_Mo1–Br3_Å": 4.41, "bonded": "Mo to 6 Mo; Br to 1 Mo; Br to 3 Mo; O to 2 Mo; O to 3 Mo"}}, "at_the_top": {"bonds_to_the_slab_Å": {"Mo1–Mo(s)": [2.44, 2.58, 2.72, 3.05, 3.2, 3.39], "Br2–Mo(s)": [2.73], "Br3–Mo(s)": [2.6, 2.65, 3.16], "O4–Mo(s)": [2.01, 2.14], "O5–Mo(s)": [2.1, 2.13, 2.23]}, "own_bonds_Å": {"Mo1–Br2": 2.65, "Mo1–O4": 1.99, "Mo1–O5": 2.04}, "bader_charge_e": -2.18, "bader_charges_e": {"Mo1": 0.9, "Br2": -0.47, "Br3": -0.45, "O4": -1.04, "O5": -1.12}, "work_function_eV": {"the_layer_alone": 5.1, "with_it": 5.03}, "wavenumbers_cm-1": "27i 66 89 114 116 165 169 172 209 285 332 390 438 508 527", "to_the_nearest_spectators_Å": ["O5–H(l) 2.77", "Br3–H(l) 2.78", "O4–H(l) 2.79"]}}, "notes": ["The clean face's top is no saddle."], "doubts": ["Some of these results are doubtful; see the notes after them."], "notes_on_the_results": {"doubts": ["On PET-MAD 14 of 56 starts of MoO2Br2* broke up, so it may split where it reaches the slab, as most of those starts put it in a ready hole in the layer. Its state is only the lowest that stayed whole.", "In MoO2Br2* one Mo–Br bond is 3.13 Å, against another's 2.63, so that ligand has nearly left.", "In rev-vdW-DF2 1 of 5 starts of MoO2Br2* on the clean face didn't stay as they were. The lowest of those became MoO2Br* + Br*, 0.12 eV below the given state, which may be short-lived.", "On PET-MAD 83 of 112 starts of MoO2Br2* on the clean face broke up, so it may split as it lands. Its state is only the lowest that stayed whole."]}, "run_times": ["a search for a fragment's layers with the learned potential PET-MAD (92 atoms): 1,230 s on 16 vCPUs (AMD EPYC).", "anneals by molecular dynamics, and relaxations with a learned potential, and not DFT (78 atoms): 112 s on one shared H100.", "relaxations with a learned potential, and not DFT (78 atoms): 1 s on one shared H100.", "rev-vdW-DF2 relaxation of a slab in our DFT code, 5 runs (78 atoms): 66 to 124 s each on 16 vCPUs (AMD EPYC, Intel Xeon).", "rev-vdW-DF2 single point on a slab in our DFT code, with a search for lower electronic states, 4 runs (78 to 83 atoms): 27 to 756 s each on 16 vCPUs (AMD EPYC, Intel Xeon).", "a search for a fragment's poses with the learned potential PET-MAD (71 atoms): 907 s on 16 vCPUs (Intel Xeon).", "a search for a step's saddles with the learned potential PET-MAD, 2 runs (71 to 83 atoms): 299 to 938 s each on 16 vCPUs (AMD EPYC, Intel Xeon).", "a search for a fragment's poses among spectators with the learned potential PET-MAD (83 atoms): 782 s on 16 vCPUs (Intel Xeon).", "rev-vdW-DF2 search for a saddle and its ends in our DFT code, with the learned potential PET-MAD choosing the steps (83 atoms): 1,263 s on 16 vCPUs (Intel Xeon).", "r²SCAN+rVV10 single point on a slab in our DFT code, with a search for lower electronic states, 2 runs (78 to 83 atoms): 158 to 221 s each on 16 vCPUs (AMD EPYC, Intel Xeon).", "optB88-vdW single point on a slab in our DFT code, with a search for lower electronic states, 2 runs (78 to 83 atoms): 53 to 59 s each on 16 vCPUs (AMD EPYC).", "RPBE single point on a slab in our DFT code, with a search for lower electronic states, 2 runs (78 to 83 atoms): 53 to 73 s each on 16 vCPUs (AMD EPYC, Intel Xeon).", "rev-vdW-DF2 force constants of an adsorbate by finite differences in our DFT code (83 atoms): 860 s on 16 vCPUs (AMD EPYC)."]}